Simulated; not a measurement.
{"formula": "LiSCN", "space_group": "Pnma", "property": "Bader charges", "method": {"name": "r²SCAN, with Bader's analysis of the density", "program": "our DFT code", "known_error": "In our tests on over 100 crystals, our DFT code's and VASP's mean charges of an element differed by 0.01 e in the median, and by about 0.3 e at most, in perchlorates, where our DFT code's match a calculation with all the electrons."}, "notes": ["A Bader charge is not an oxidation state: in a salt it's usually smaller, and in an alloy it also counts how the atoms share the space.", "Our own script averages the atoms' charges, and gives any maximum of the density on a bond between two like atoms of a non-metal or metalloid to those atoms.", "The remaining notes are on the crystal's structure and ground state.", "The gap in r²SCAN is typically 20 to 30% too narrow, by our tests."], "values": {"mean_charges_e": {"Li": 0.91, "C": 0.53, "N": -1.56, "S": 0.12}, "mean_basin_volumes_Å3": {"Li": 3.7, "C": 10.4, "N": 19.7, "S": 26.6}}, "structure": {"cell": {"a": 12.436, "b": 3.668, "c": 5.292}, "sites": [["Li", "4c", 0.0929, 0.25, 0.0463], ["C", "4c", 0.3892, 0.25, 0.114], ["N", "4c", 0.4412, 0.25, 0.3008], ["S", "4c", 0.3154, 0.25, 0.862]], "relaxed_in": "r²SCAN", "starting_structure": "a calculated one from the Materials Project"}, "ground_state": {"method": "r²SCAN", "program": "our DFT code", "energy_above_hull_meV_per_atom": 122, "magnetic_order": "none"}, "run_times": {"this_property": ["Our DFT code, r²SCAN single point with Bader charges (16 atoms, 160 k-points): 19 s on 4 vCPUs (AMD EPYC)."]}}